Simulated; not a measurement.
{"formula": "MgZn3O4", "space_group": "Pmn2_1", "property": "core-level shift in X-ray photoemission", "of": {"line": "O 1s", "reference": "IrO₂, in space group 136"}, "method": {"name": "r²SCAN without spin–orbit coupling, with a core electron taken out of one atom in a supercell of 64 atoms, and the valence electrons relaxed (ΔSCF). Our own script subtracts the reference crystal's result", "program": "VASP 6.6.1, with our DFT code and pydefect 0.10.1 for a charged supercell's images", "known_error": "In our tests on 16 lines of oxides with a gap, 11 shifts were 0.4 to 1.5 eV above the measured ones, by 1.1 on average, and the others, which were Ti's and those of the narrow-gap Bi₂O₂Se, were up to 0.8 below them."}, "notes": ["The hole leaves the supercell charged. The screening part includes a correction of +0.60 eV for its periodic images, with the electrons' permittivity of 3.7 to 3.8 that our DFT code gives in r²SCAN.", "Counted from the valence band's top, as the known error's measurements of such crystals are too, a shift tells as much of that top as of the atom's charge. Counted from the Fermi level, as most spectra are, the line would lie higher by up to that top's real distance from the conduction band. The top is r²SCAN's, whose error differs between kinds of state, so a small shift between two crystals with unlike tops may be the functional's.", "The sites of O are numbered as the structure lists them, and a value without a site is the mean over its atoms.", "A positive shift is a higher binding energy than the reference's. The initial-state part is from the level's depth in the ground state, and the screening part is positive where the hole is screened less well than in the reference. Satellites, vibrations and surfaces are left out.", "The level's depth is from the crystal's own cell, and the screening part from two runs of the supercell with the same settings, with the hole and without. There the hole's atom is a species of its own, and the others may have softer PAW files.", "The reference was calculated at its measured structure.", "The remaining notes are on the crystal's structure and ground state.", "The gap of an oxide of Zn, Cd, In or tetravalent Sn in r²SCAN is often half the real one."], "values": {"binding_energy_from_the_valence_band_top_eV": 528.7, "binding_energy_shift_eV": -1.3, "initial_state_part_eV": -2.99, "screening_part_eV": 1.7, "binding_energy_from_the_valence_band_top_by_site_eV": {"O1": 528.7, "O2": 528.69, "O3": 528.71}, "binding_energy_shift_by_site_eV": {"O1": -1.3, "O2": -1.31, "O3": -1.29}, "initial_state_part_by_site_eV": {"O1": -2.98, "O2": -3.01, "O3": -2.99}, "screening_part_by_site_eV": {"O1": 1.68, "O2": 1.7, "O3": 1.71}, "counted_from": "the valence band's top", "reference_counted_from": "the Fermi level"}, "structure": {"cell": {"a": 6.486, "b": 5.617, "c": 5.187}, "sites": [["Mg", "2a", 0, 0.1659, 0], ["Zn", "2a", 0, 0.8307, 0.4997], ["Zn", "4b", 0.2499, 0.3342, 0.5], ["O", "2a", 0, 0.1657, 0.6195], ["O", "2a", 0, 0.8339, 0.1175], ["O", "4b", 0.2487, 0.3326, 0.1178]], "relaxed_in": "r²SCAN", "starting_structure": "a calculated one from the Alexandria database"}, "ground_state": {"method": "r²SCAN", "program": "our DFT code", "energy_above_hull_meV_per_atom": 24, "magnetic_order": "none"}, "run_times": {"this_property": ["Our DFT code, r²SCAN DFPT permittivity and Born charges with their ground state (16 atoms, 96 k-points, further k-points of its own for the field's response): 46 s on 16 vCPUs (AMD EPYC).", "pydefect, image-charge correction: 2 s on 4 vCPUs (AMD EPYC).", "Its runs, timed or not, include those on its reference."]}}